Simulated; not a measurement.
{"formula": "PaON", "space_group": "F-43m", "property": "relaxed structure and formation energy", "method": {"name": "r²SCAN", "program": "dft", "known_error": "On compounds of Pa to Cm in our tests, with or without rVV10, it missed over 50 measured formation enthalpies by 0.07 to 0.08 eV per atom and 147 volumes by 2.2% on average. Its competing phases and elements may have used any of our builds. Put on one zero, their energies agreed within 0.13 meV per atom in nine of ten, but about one magnetic run in fifty ended in another state."}, "notes": ["A learned potential took the relaxation's first steps, and DFT finished it. No distortion of lower symmetry was looked for, except any that an order of spins or orbitals brings, so the crystal may be unstable against one.", "The values with spin–orbit coupling rest on a further run, with no atom moved. All the others leave it out. With Pa to Cm we haven't tested the coupling's effect on the formation energy against measurement, and it can differ much between functionals and between programs.", "The hull is built from a list of measured and predicted phases of these elements, in the same method. Most of those were relaxed by a learned potential and then loosely by DFT, which in a few left the potential's cell as it was.", "In our tests the cohesive energies of Th to Cm missed by up to 1 eV per atom.", "The formation energy is relative to tetragonal Pa, O₂ molecules and N₂ molecules.", "Few compounds of Pa have been made, so a missing competing phase is likelier than usual.", "Protactinium has no stable isotope, so this crystal is radioactive.", "Where empty 5f levels set the gap, that in r²SCAN can be far narrower than a hybrid functional's, and we haven't tested it against measurement.", "With spin–orbit coupling a gap in r²SCAN is usually too narrow, so it needn't be nearer the real one than the gap without."], "structure": {"cell": {"a": 5.4}, "sites": [["Pa", "4a", 0, 0, 0], ["O", "4c", 0.25, 0.25, 0.25], ["N", "4d", 0.75, 0.75, 0.75]], "relaxed_in": "r²SCAN", "before_relaxation": {"source": "a calculated one from the Alexandria database", "space_group": "F-43m", "cell": {"a": 5.416}, "sites": [["Pa", "4a", 0, 0, 0], ["O", "4c", 0.25, 0.25, 0.25], ["N", "4d", 0.75, 0.75, 0.75]]}}, "values": {"formation_energy_eV_per_atom": -3.006, "energy_above_hull_meV_per_atom": 14, "cohesive_energy_eV_per_atom": 7.68, "band_gap_eV": 2.41, "gap_is_direct": false, "least_direct_gap_eV": 2.6, "density_g_per_cm3": 11.01, "volume_Å3_per_atom": 13.12, "magnetic_order": "none", "formation_energy_with_spin_orbit_eV_per_atom": -3.03, "band_gap_with_spin_orbit_eV": 2.21, "least_direct_gap_with_spin_orbit_eV": 2.37, "dimensions_of_bonding": 3, "is_polar": false, "nearest_neighbours_Å": {"Pa–N": 2.34, "Pa–O": 2.34}, "neighbours": {"Pa": "4 N at 2.34 Å and 4 O at 2.34 Å [PaN₄O₄ cube]", "O": "4 Pa at 2.34 Å", "N": "4 Pa at 2.34 Å"}, "shortest_distances_of_other_pairs_Å": {"Pa–Pa": 3.82}, "lowest_mixture_of_other_formulas": [{"formula": "Pa2O3N", "space_group": "P-4m2", "share_of_atoms": 0.609, "formation_energy_eV_per_atom": -3.446, "structure_is_from": "our own calculations"}, {"formula": "Pa9O2N14", "space_group": "P-3", "share_of_atoms": 0.362, "formation_energy_eV_per_atom": -2.15, "structure_is_from": "Alexandria"}, {"formula": "N2", "space_group": "Pa-3", "share_of_atoms": 0.029, "formation_energy_eV_per_atom": -0.016, "structure_is_from": "the Materials Project"}], "energy_above_that_mixture_meV_per_atom": -129}, "notes_on_the_results": {"notes": ["Through its 4 O and 4 N, Pa shares edges with 12 Pa.", "The crystal lies 14 meV per atom above another structure of this formula, one from Alexandria in space group Pnma. That structure has a formation energy of −3.020 eV per atom and 13.1 Å³ per atom, and is listed with 12 atoms in its primitive cell. On its own mesh of k-points, that structure's gap is 2.2 eV in r²SCAN.", "No moments survive from a start with parallel spins.", "The band gap is indirect, from a point near k = (0.57, 0.57, 0) to L. The least direct gap lies at a point near k = (0.61, 0.61, 0.01). Here k is in the reciprocal axes of the conventional cell."]}, "run_times": {"relaxation_and_ground_state": ["The learned potential PET-MAD, first guess at the structure, which DFT may not use (3 atoms): 10 s on 4 vCPUs (Intel Xeon).", "r²SCAN single point, 3 runs (3 atoms): from 5 s (5×5×5 k-mesh) to 10 s (6×6×6 k-mesh, spin-polarised) on 4 vCPUs (Intel Xeon), summing to 22 s.", "r²SCAN relaxation (3 atoms, 6×6×6 k-mesh, 5 steps): 10 s on 4 vCPUs (Intel Xeon).", "r²SCAN single point with band energies, 3 runs (3 atoms, 6×6×6 k-mesh): from 6 s (bands at 69 k-points) to 7 s (bands at 11 k-points) on 4 vCPUs (Intel Xeon), summing to 19 s.", "r²SCAN+SOC single point with band energies, 2 runs (3 atoms, 5×5×5 k-mesh): 6 s (with a search for the band edges over many further k-points) and 7 s (bands at 10 k-points) on 4 vCPUs (Intel Xeon).", "Together these used 4.9 vCPU-minutes."]}}